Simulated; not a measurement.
{"material": "amorphous Si₉Se₉₁", "nominal_atomic_percent": {"Se": 91.0, "Si": 9.0}, "how_its_cells_were_made": "A learned potential (a NEP) cooled 6 melts of about 100 atoms (starting temperature 1200 K) at 0.7 K/ps, under 0.3 GPa, and another, PET-MAD, annealed them. VASP, in r²SCAN+rVV10 without spin, then relaxed each glass's atoms and volume at 0 K. The melts were cooled under a load, which was chosen to bring six trial glasses near their measured densities. So fast a quench leaves more disorder than a real glass has, and the composition may really crystallise or unmix.", "cell": "Number 1 of 6. One cell's values scatter about the glass's.", "atoms_in_the_cell": {"Se": 91, "Si": 9}, "structure": {"method": "A learned potential's quench, last relaxed in r²SCAN+rVV10 by our DFT code.", "cubic_cell_side_angstrom": 14.55, "positions_angstrom": {"Se": [[5.72, 4.75, 8.53], [7.94, 9.36, 11.79], [4.3, 13.84, 12.99], [4.61, 11.18, 4.96], [0.66, 7.28, 6.08], [9.78, 3.04, 7.41], [0.8, 13.74, 11.41], [3.79, 12.96, 3.68], [12.96, 13.41, 0.26], [10.37, 7.75, 13.76], [3.82, 4.83, 9.88], [5.75, 7.91, 6.86], [9.76, 12.12, 6.76], [3.89, 12.1, 0.0], [0.41, 6.59, 10.45], [8.83, 6.12, 2.12], [0.39, 11.57, 3.13], [3.86, 8.11, 14.48], [1.05, 0.89, 3.93], [6.81, 0.99, 2.32], [11.26, 3.64, 9.03], [0.17, 2.19, 5.62], [6.61, 2.32, 0.31], [5.05, 1.68, 3.68], [6.12, 14.5, 6.44], [6.52, 6.84, 4.9], [7.22, 12.99, 13.82], [1.43, 0.34, 0.23], [1.84, 9.98, 11.56], [14.52, 6.19, 1.4], [12.29, 6.61, 2.34], [0.9, 12.49, 7.96], [13.8, 12.94, 6.32], [9.82, 0.85, 0.75], [1.6, 12.44, 0.23], [12.25, 8.7, 3.22], [10.78, 1.1, 6.37], [4.46, 3.56, 11.79], [9.04, 9.11, 4.71], [11.16, 11.45, 11.39], [0.65, 2.71, 10.04], [13.18, 5.54, 11.54], [5.79, 3.2, 5.32], [7.53, 5.35, 13.18], [12.63, 2.19, 2.3], [12.77, 1.88, 12.45], [9.26, 3.89, 2.95], [5.83, 4.35, 1.16], [13.26, 4.38, 7.79], [8.79, 5.55, 11.18], [11.6, 13.27, 3.49], [12.56, 14.39, 9.35], [3.48, 4.37, 1.44], [3.68, 0.92, 0.05], [11.97, 7.52, 6.38], [5.41, 7.91, 1.72], [7.53, 2.09, 10.19], [8.25, 13.36, 11.77], [2.07, 8.99, 6.68], [3.47, 9.16, 4.71], [1.79, 5.36, 7.1], [6.61, 13.52, 8.56], [7.78, 10.93, 2.04], [6.86, 6.81, 8.63], [4.2, 9.72, 11.14], [7.83, 13.77, 5.0], [11.07, 4.3, 14.24], [2.09, 9.22, 1.03], [12.5, 5.29, 5.8], [5.27, 1.65, 10.71], [2.63, 14.22, 5.31], [1.38, 7.6, 2.59], [13.69, 10.96, 5.08], [4.35, 10.41, 8.93], [9.22, 1.11, 4.64], [4.87, 5.23, 4.54], [4.48, 12.79, 9.12], [7.43, 8.77, 0.97], [2.04, 3.79, 5.47], [8.06, 10.11, 9.53], [9.08, 11.94, 0.45], [11.96, 10.14, 1.28], [13.31, 10.76, 10.67], [11.36, 10.65, 7.71], [9.63, 7.27, 6.03], [11.02, 7.97, 10.02], [0.88, 3.42, 13.89], [8.02, 10.58, 6.25], [8.82, 1.12, 11.88], [1.12, 7.93, 12.35], [2.46, 5.26, 14.07]], "Si": [[14.09, 12.74, 9.78], [13.99, 0.9, 10.78], [9.48, 7.67, 11.66], [10.63, 2.9, 1.42], [12.94, 12.01, 2.11], [10.34, 10.14, 9.68], [9.38, 5.82, 14.46], [11.76, 0.16, 1.73], [14.26, 3.55, 11.96]]}}, "density": {"method": "The volume that VASP's r²SCAN+rVV10 gave after the learned potential's quench.", "known_error": "It was about 4% under the measured density in 32 chalcogenide glasses and films.", "g_per_cm3": 4.01}, "thermal_conductivity": {"method": "Calculated by the harmonic theory of Allen and Feldman, in r²SCAN+rVV10 without spin, by our plane-wave PAW DFT code. That relaxed the cell's atoms again at its volume, to 0.003 eV/Å, and found its force constants by perturbation theory, at 300 eV and Γ. They were interpolated to 4×4×4 wavevectors, with the long-ranged forces of the Born charges. A mode's diffusivity sums its couplings to the others by the heat flux, and we gave that sum's delta function a Gaussian's standard deviation of 0.36 meV, which is four spacings of the lower half of the modes. The modes have Bose–Einstein statistics, and the structure is frozen at every temperature. Anharmonicity, the long free paths of sound waves, any electrons' heat and a film's interfaces are left out.", "known_error": "It usually reads low, and it failed its check on changes. For about 35 chalcogenide glasses and films at room temperature, it gave a median of about 0.75 of the measured value, and 0.6 to 1.15 for eight in ten. Most bulk selenides read about 0.7, as did Ge₂Sb₂Te₅, the best-measured film, while one laboratory's films and two Te-rich glasses mostly read high. It followed the changes among bulk Ge–Ga–Se glasses, but among like tellurides it did worse than assuming none. Other temperatures are unchecked, and many such glasses soften or crystallise below 600 K.", "at_300_k_w_per_m_k": 0.133, "along_x_y_and_z_at_300_k_w_per_m_k": [0.111, 0.176, 0.113], "by_temperature_w_per_m_k": {"100 K": 0.123, "150 K": 0.129, "200 K": 0.131, "250 K": 0.133, "300 K": 0.133, "400 K": 0.134, "500 K": 0.135, "600 K": 0.135}}, "dielectric_response": {"method": "Perturbation theory in r²SCAN+rVV10 by our DFT code, on one shifted k-point, with the ions' part from the harmonic modes at Γ. One soft mode can dominate that part in a cell.", "known_error": "These weren't checked against measurements, and defect levels in a quenched cell's gap can inflate them. In 99 chalcogenide cells the electronic constant was a median 6% above that of a method in VASP, and the static one 9%.", "electronic_dielectric_constant": 6.8, "static_dielectric_constant": 8.29, "mean_born_charges_e": {"Se": -0.24, "Si": 2.41}}, "run_times": ["r²SCAN+rVV10 relaxation, perturbation theory with a field and Allen–Feldman sums in our DFT code (100 atoms): 1,088 s on 16 vCPUs (AMD EPYC)."]}